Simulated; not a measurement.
{"formula": "RbLiB2Br8", "space_group": "R-3", "property": "orbital make-up of the electronic states", "method": {"name": "r²SCAN+rVV10, with Löwdin's projections of the states", "program": "our DFT code", "known_error": "In our tests on 61 crystals, our DFT code and VASP agreed within 0.05 eV on a centre and 1 point on a share nine times in ten, but another choice of orbitals often changes a share by 10 to 60% of itself, and typically moves a centre by 0.1 eV, or by 0.3 for an early metal's d and 0.7 for a metal's p."}, "notes": ["Our DFT code projects the states on free atoms' orbitals, made orthogonal by Löwdin's method, and our own script averages over energy, so counts and shares are approximate.", "A shell's centre is the mean energy of the middle 80% of its filled states, over all its element's atoms, and its marks are the means around their 10% and 90% points. Its count includes its share of the bonds, so a formally empty shell has one too.", "Energies are from the valence-band top, and states are counted down to −17 eV. A shell may have gaps between its marks, so its centre is a mean and needn't be a level. Weight in a distant band can pull a mark far out, and the centre too.", "The shares of the highest filled and the lowest empty state are means over any states that are degenerate with them. Those within 0.3 eV can differ, since a flatter band nearby can outweigh that state.", "These states are calculated without spin–orbit coupling, which would split Br 4p and Rb 4p.", "The remaining notes are on the crystal's structure and ground state.", "The gap of a halide in r²SCAN+rVV10 is typically 25 to 35% too narrow, by our tests."], "caution": "Some of these results are doubtful; see the notes after them.", "values": {"filled_shells": {"Rb 4p": {"electrons_per_atom": 6.0, "centre_eV": -9.16, "lower_mark_eV": -9.2, "upper_mark_eV": -9.1}, "B 2p": {"electrons_per_atom": 2.2, "centre_eV": null, "lower_mark_eV": null, "upper_mark_eV": -3.2}, "Br 4p": {"electrons_per_atom": 5.3, "centre_eV": -1.63, "lower_mark_eV": -4.4, "upper_mark_eV": -0.2}}, "shares_within_0.3_eV_of_the_valence_band_top_percent": {"Br 4p": 99, "the rest": 1}, "shares_within_0.3_eV_of_the_conduction_band_bottom_percent": {"Br 4p": 34, "B 2p": 4, "the rest": 61}, "shares_of_the_highest_filled_state_percent": {"Br 4p": 99}, "shares_of_the_lowest_empty_state_percent": {"Br 4p": 33, "B 2p": 5, "the rest": 62}}, "structure": {"cell": {"a": 6.324, "c": 27.557}, "sites": [["Rb", "3a", 0, 0, 0], ["Li", "3b", 0, 0, 0.5], ["B", "6c", 0, 0, 0.2499], ["Br", "6c", 0, 0, 0.323], ["Br", "18f", 0.0057, 0.3073, 0.7736]], "relaxed_in": "r²SCAN+rVV10", "starting_structure": "a calculated one from the Alexandria database"}, "ground_state": {"method": "r²SCAN+rVV10", "program": "our DFT code", "energy_above_hull_meV_per_atom": 10, "magnetic_order": "none"}, "notes_on_the_results": {"notes": ["Part of B 2p lies far down, among the s bands, which pull its lower mark down to −14.0 eV, and can pull its centre too, which comes out at −6.30 eV, so neither is given as a value.", "The highest energy at which Rb 4p holds most of the states is −9.11 eV, and the next band begins 2.40 eV above that.", "The rest of the states lies in shells that aren't named, such as most elements' outer s, or in no orbital, as between the atoms. At the conduction-band bottom it is so large that the named shells are a poor description. Most metals' empty p shells aren't projected on, so their neighbours' counts and shares take in part of that weight."]}, "run_times": {"this_property": ["Our DFT code, r²SCAN+rVV10 single point with density of states (12 atoms, 5×5×5 k-mesh, 11×11×11 k-mesh for the density of states): 23 s on 16 vCPUs (Intel Xeon)."]}}